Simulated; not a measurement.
{"formula": "Ti", "space_group": "P6_3/mmc", "property": "relaxed structure and formation energy", "method": {"name": "r²SCAN", "program": "dft", "known_error": "On elements in our tests, it missed measured volumes by 1.5% on average. Its competing phases and elements may have used one too. Put on one zero, their energies agreed within 0.13 meV per atom in nine of ten, but about one magnetic run in fifty ended in another state."}, "notes": ["A learned potential took the relaxation's first steps, and DFT finished it. No distortion of lower symmetry was looked for, except any that an order of spins or orbitals brings, so the crystal may be unstable against one.", "The hull is built from a list of measured and predicted phases of these elements, in the same method. Most of those were relaxed by a learned potential and then loosely by DFT, which in a few left the potential's cell as it was.", "In our tests the cohesive energies of 22 transition metals missed by 0.4 eV per atom on average, and a compound carries its elements' errors in proportion.", "The states at the Fermi level are averaged over about 0.1 eV.", "A label such as Ti1 counts that element's sites, in the structure's order.", "A crystal with this formula and space group has been made, but this one began from another, predicted structure, and needn't have the same arrangement of atoms."], "caution": "Some of these results are doubtful; see the notes after them.", "structure": {"cell": {"a": 2.93, "c": 9.382}, "sites": [["Ti", "2a", 0, 0, 0], ["Ti", "2c", "1/3", "2/3", 0.25]], "relaxed_in": "r²SCAN", "before_relaxation": {"source": "a calculated one from the Alexandria database", "space_group": "P6_3/mmc", "cell": {"a": 2.933, "c": 9.339}, "sites": [["Ti", "2a", 0, 0, 0], ["Ti", "2c", "1/3", "2/3", 0.25]]}}, "values": {"formation_energy_eV_per_atom": 0.062, "energy_above_hull_meV_per_atom": 68, "cohesive_energy_eV_per_atom": 4.62, "band_gap_eV": 0.0, "states_at_fermi_level_per_eV_per_atom": 1.21, "unenhanced_sommerfeld_coefficient_mJ_per_K2_per_mol_of_atoms": 2.85, "density_g_per_cm3": 4.56, "volume_Å3_per_atom": 17.44, "magnetic_order": "ferrimagnetic", "kind_of_order_is_decided_in_this_method": false, "net_moment_μB_per_formula_unit": 0.05, "dimensions_of_bonding": 3, "is_polar": false, "nearest_neighbours_Å": {"Ti–Ti": 2.89}, "neighbours": {"Ti1": "12 Ti (6 at 2.89 and 6 at 2.93 Å) [cuboctahedron]", "Ti2": "12 Ti (6 at 2.89 and 6 at 2.93 Å) [anticuboctahedron]"}}, "measured": ["Measured on Ti (α, A3, P63/mmc): Sommerfeld coefficient 3.3 mJ/(K²·mol of atoms).", "Measured on Ti (phase not stated): Sommerfeld coefficient 3.35 mJ/(K²·mol of atoms) (1.8 to 4.2 K, low-temperature calorimetry).", "Measured on Ti (hexagonal): band gap 0 eV (a metal, no gap).", "Measured on Ti (α (hcp), P63/mmc): cohesive energy 4.85 eV per atom.", "Measured on Ti (hcp, P63/mmc): cohesive energy 468.92 kJ/mol.", "Measured on Ti (α (hcp), P63/mmc): density 4.54 g/cm³ (293 K).", "Measured on Ti (hexagonal, P63/mmc): density 4.54 g/cm³.", "Measured on Ti (α, hexagonal, P63/mmc): density 4.5 g/cm³.", "Measured on Ti (Im-3m): volume 17.68 Å³/atom (298 K, diffraction)."], "notes_on_the_results": {"notes": ["The formation energy is relative to ω-Ti (lower in r²SCAN than its usual form).", "The crystal lies 68 meV per atom above another structure of this formula, one from the Materials Project in space group P6/mmm. That structure has a formation energy of −0.006 eV per atom and 17.2 Å³ per atom, and is listed with 3 atoms in its primitive cell. On its own mesh of k-points, that structure's gap is zero in r²SCAN. The Materials Project or the COD lists a sample in that space group.", "The magnetic order is undecided, since the lowest states are too close to rank with confidence. DFT often gives a metal weak moments that the real one lacks, so this one's may not be real."]}, "run_times": {"relaxation_and_ground_state": ["The learned potential PET-MAD, first guess at the structure, which DFT may not use (4 atoms): 13 s on 4 vCPUs (AMD EPYC).", "r²SCAN single point, 7 runs: from 5 s (4 atoms, 576 k-points, light settings) to 27 s (8 atoms, 288 k-points, spin-polarised, light settings) on 4 vCPUs (AMD EPYC), summing to 94 s.", "r²SCAN single point (8 atoms, 2,016 k-points, spin-polarised): 41 s on 16 vCPUs (AMD EPYC).", "r²SCAN relaxation (4 atoms, 676 k-points, spin-polarised, 5 steps): 19 s on 4 vCPUs (AMD EPYC).", "r²SCAN relaxation, 4 runs: from 8 s (4 atoms, 4,032 k-points, 6 steps) to 81 s (8 atoms, 2,016 k-points, spin-polarised, 7 steps) on 16 vCPUs (AMD EPYC), summing to 2.0 min.", "r²SCAN single point with band energies (4 atoms, 4,032 k-points, bands at 226 k-points, spin-polarised): 14 s on 16 vCPUs (AMD EPYC).", "Together these used 55 vCPU-minutes."]}}